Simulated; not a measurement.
{"molecule": "Ni(acac)2", "what": "How bis(acetylacetonato)nickel ionises, takes up an electron and breaks into ions, in the gas", "formula": "C10H14NiO4", "ligands": {"acac": "acetylacetonato"}, "about": "Each species is calculated as one molecule in vacuum, in its lowest form found. Molecules are chosen to fill series, and some have never been made.", "series": ["The ions of M(acac)2, in the gas", "The ions of Ni(acac)X, in the gas", "The ions of NiX2, in the gas", "The ions of NiH₂₋ₙ(acac)ₙ, in the gas", "The ions of NiF₂₋ₙ(acac)ₙ, in the gas", "The ions of Ni(OH)₂₋ₙ(acac)ₙ, in the gas", "Ions by the loss of acac from M(acac)2, in the gas", "Ions by the loss of X from Ni(acac)X, in the gas", "Ions by the loss of acac from Ni(acac)X, in the gas", "Ions by the loss of X from NiX2, in the gas"], "method": {"program": "PySCF 2.15.1, with density fitting. Our own code converges most of its orbitals, by direct minimisation, moves the atoms, and does some of its sums in a faster order.", "structures": "Relaxed in ωB97X-D3(BJ) and def2-TZVP (def2-SVP on C and H past 12 atoms), with core potentials beyond Kr, and with diffuse s and p functions for an anion. Differences of its forces gave the harmonic vibrations. Hirshfeld's charges and spins rest on spherical, spin-restricted Hartree–Fock atoms in their ground configurations, with fractional fillings.", "search": "A neutral's shapes, conformers and spins were searched with the learned potential OrbMol-v2, and then with DFT. Each ion was relaxed in its likely spins, first in def2-SVP, from the neutral's structure, from forms that the potential proposed and, with up to 8 atoms, from stretched and bent ones. It's the lowest form that any start reached, even if its bonds changed. Other isomers weren't searched for, and may lie lower.", "energies": "Differences of single points on those structures, with all electrons and scalar relativity (X2C), in x2c-TZVPPall with diffuse s, p and d functions (on H, x2c-TZVPall with a diffuse s). Each electronic state is the lowest found in ωB97X-D3(BJ), and the other methods start from it. Open shells are unrestricted, and so is a singlet where that was found to lower it. The main method is ωB97M-V, whose VV10 term is added after convergence, and B2GP-PLYP is a double hybrid. Each species has the spin that is lowest in ωB97M-V, unless all three other functionals put another lower. PBE0, and r²SCAN more so, tend to spread a hole or an extra electron too widely, which makes such ions too stable. An anion counts only if it holds its electron, in ωB97M-V and at its own structure, since the energy of one that doesn't depends on the basis.", "shared_terms": "Every method's value includes the same spin–orbit shift, from two-component X2C with Boettger's screening, in a split-valence basis, with 30% exact and 70% non-collinear Slater exchange, whose spin part is scaled where a transition metal's spin would otherwise change. In tests that scaling itself lowered a state by up to 0.14 eV (2% of an ionisation energy), and which states had it isn't recorded. The shift can also miss much of a degenerate level's lowering, which matters most in small radicals of heavy metals. Adiabatic values and thresholds are for 0 K, with the same unscaled zero-point energies. Vertical ones have none. An affinity is positive where the anion lies below the neutral.", "neutrals_whose_search_was_refined_in_PBE0-D3(BJ)_in_dft": ["Ni(acac)2", "Ni(acac)", "acac"]}, "checks_against_measurements": ["On 24 measured vertical ionisation energies of transition metals' compounds (d⁰ and d¹⁰ halides and oxides, metallocenes and two carbonyls), ωB97M-V is off by a mean of 0.22 eV (2.3%), which passes the limit of 5% that was set beforehand, as do its trends. It had no case like this one, so this counts as unchecked.", "On 23 measured adiabatic ionisation energies of transition metals' compounds (small oxides, carbonyls, Cp compounds and three monofluorides), ωB97M-V is off by a mean of 0.22 eV (2.9%), which passes the limit of 5% that was set beforehand, as do its trends. It had no case like this one, so this counts as unchecked.", "On 36 measured adiabatic electron affinities of transition metals' compounds (mostly oxides and carbonyls, with only two halides), ωB97M-V is off by a mean of 0.20 eV (9.8%), which passes the limit of 12% that was set beforehand, as do its trends. It had no case like this one, so this counts as unchecked.", "On 14 measured vertical detachment energies (two thirds of them of metal halides' closed-shell anions), ωB97M-V is off by a mean of 0.13 eV (2.7%), but that is too few to judge. It gave no value for 1 more. Its mean signed error is -2.0%, and its largest is 0.22 eV. Its differences between related molecules are 17% off, and 5 of the 5 that are clearly not zero have the right sign. The other methods' mean errors are PBE0-D3(BJ) 11.1% on 14, r²SCAN-D4 15.0% on 14, B2GP-PLYP-D3(BJ) 5.4% on 14, CCSD(T) 1.2% on 14.", "On 16 measured thresholds of dissociative ionisation (of halomethanes, three hydrides and three carbonyls), ωB97M-V is off by a mean of 0.25 eV (2.1%), which passes the limit of 3% that was set beforehand, as do its trends. It had no case like this one, so this counts as unchecked.", "Vertical affinities and the other thresholds have no check of their own."], "check_of_the_search": "120 of these molecules, of up to 25 atoms, were drawn at random and calculated again from other starts, with twice the search. Of 63 main-group ones, 59 kept their ionisation energies and adiabatic affinity within 0.05 eV (about 0.5% of an ionisation energy), and in 1 a value changed by over 0.2 eV or only one search found the ion. Of 57 with a transition metal, 54 kept their ionisation energies and adiabatic affinity within 0.05 eV (about 0.5% of an ionisation energy), and in none a value changed by over 0.2 eV or only one search found the ion.", "check_in_a_second_code": "Psi4 1.11 repeated ωB97M-V's single points for 56 small molecules drawn at random, from its own first guess and with no search for the electronic state. Of 99 adiabatic ionisation energies and affinities, 88 agree within 0.02 eV (about 0.2% of an ionisation energy, or 1% of an affinity), and 9 differ by over 0.1 eV. In 8 of those Psi4's total energies are the higher, as they would be if it stopped in a higher state. The median difference is 0.3 meV. ", "doubts": ["Some of these results are doubtful; see the notes after them."], "ionisation": {"vertical_ionisation_energy": {"eV": {"ωB97M-V": 8.03, "PBE0-D3(BJ)": 7.62, "r²SCAN-D4": 7.04, "B2GP-PLYP-D3(BJ)": 7.72}, "agreement": "They agree on its sign, and span 0.99 eV (12% of ωB97M-V's).", "of_which_eV": {"spin–orbit": 0.0}}, "adiabatic_ionisation_energy": {"eV": {"ωB97M-V": 7.85, "PBE0-D3(BJ)": 7.66, "r²SCAN-D4": 7.21, "B2GP-PLYP-D3(BJ)": 7.92}, "agreement": "They agree on its sign, and span 0.71 eV (9% of ωB97M-V's).", "of_which_eV": {"zero-point": -0.05, "spin–orbit": 0.01}}, "the_ion's_relaxation_from_the_neutral's_structure_in_ωB97M-V_eV": -0.13, "the_orbital_that_is_emptied_in_ωB97M-V": {"percent_on": {"Ni 3d": 81, "O 2p": 10, "C 2p": 5}, "rms_radius_Å": 1.2, "note": "One of the two states is a broken-symmetry singlet, which can make this orbital too local.", "without_that_electron_it_is_a": "doublet"}}, "attachment": {"vertical_electron_affinity": {"eV": {"ωB97M-V": 0.35, "PBE0-D3(BJ)": 0.5, "r²SCAN-D4": 0.63, "B2GP-PLYP-D3(BJ)": 1.26}, "agreement": "They agree on its sign, and span 0.91 eV (260% of ωB97M-V's).", "of_which_eV": {"spin–orbit": -0.02}}, "adiabatic_electron_affinity": {"eV": {"ωB97M-V": 0.95, "PBE0-D3(BJ)": 0.91, "r²SCAN-D4": 0.81, "B2GP-PLYP-D3(BJ)": 1.59}, "agreement": "They agree on its sign, and span 0.78 eV (82% of ωB97M-V's).", "of_which_eV": {"zero-point": 0.12, "spin–orbit": -0.02}}, "anion's_vertical_detachment_energy": {"eV": {"ωB97M-V": 1.37, "PBE0-D3(BJ)": 1.35, "r²SCAN-D4": 1.56, "B2GP-PLYP-D3(BJ)": 1.84}, "agreement": "They agree on its sign, and span 0.49 eV (36% of ωB97M-V's).", "of_which_eV": {"spin–orbit": -0.02}}, "the_ion's_relaxation_from_the_neutral's_structure_in_ωB97M-V_eV": -0.48, "the_extra_electron's_orbital_in_the_relaxed_anion_in_ωB97M-V": {"percent_on": {"Ni 3d": 85, "Ni 4s": 12}, "rms_radius_Å": 1.0, "without_that_electron_it_is_a": "triplet"}}, "breaking": {"a_threshold_is": "The least energy that an electron has to bring, for two parts at rest in their lowest forms. An ion can appear later than that, since no barrier or rate of breaking is calculated, and attachment happens only at the molecule's resonances, which aren't calculated either. A negative threshold means that the step gives out energy. To break a bond into neutrals or an ion pair, an electron usually has to excite the molecule first, which can take several eV more than the energy given. Only the breaks that are listed were calculated, and another, such as one within a ligand or the loss of H2 or HX, may need less.", "breaks": [{"parts": [{"species": "Ni(acac)", "name": "(acetylacetonato)nickel", "spins": {"Ni(acac)": "doublet", "Ni(acac)⁺": "triplet", "Ni(acac)⁻": "triplet"}, "in_ωB97M-V_eV": {"adiabatic ionisation energy": 7.24, "adiabatic electron affinity": 0.23}}, {"species": "acac", "name": "the neutral radical of the acetylacetonato ligand", "spins": {"acac": "doublet", "acac⁺": "singlet", "acac⁻": "singlet"}, "in_ωB97M-V_eV": {"adiabatic ionisation energy, to acac⁺ (rearranged)": 8.28, "adiabatic electron affinity": 2.71}, "notes": ["acac⁺ has 1 new O–C contact at a bonding distance (1.54 Å).", "In the search's def2-SVP, the lowest form with the neutral's bonds is a triplet 1.3 eV higher, which may not be a minimum."]}], "thresholds": [{"bond dissociation energy at 0 K": "Ni(acac)2 → Ni(acac) + acac", "eV": {"ωB97M-V": 3.74, "PBE0-D3(BJ)": 3.74, "r²SCAN-D4": 4.11, "B2GP-PLYP-D3(BJ)": 3.24}, "agreement": "They agree on its sign, and span 0.87 eV (23% of ωB97M-V's).", "of_which_eV": {"zero-point": -0.16, "spin–orbit": 0.02}}, {"dissociative ionisation": "e⁻ + Ni(acac)2 → Ni(acac)⁺ + acac + 2 e⁻", "eV": {"ωB97M-V": 10.98, "PBE0-D3(BJ)": 10.87, "r²SCAN-D4": 11.21, "B2GP-PLYP-D3(BJ)": 10.96}, "agreement": "They agree on its sign, and span 0.34 eV (3% of ωB97M-V's).", "of_which_eV": {"zero-point": -0.15, "spin–orbit": 0.01}, "dissociation_energy_of_Ni(acac)2⁺_into_these_in_ωB97M-V_eV": 3.13}, {"dissociative ionisation": "e⁻ + Ni(acac)2 → Ni(acac) + acac⁺ (rearranged) + 2 e⁻", "eV": {"ωB97M-V": 12.02, "PBE0-D3(BJ)": 12.11, "r²SCAN-D4": 12.53, "B2GP-PLYP-D3(BJ)": 11.56}, "agreement": "They agree on its sign, and span 0.97 eV (8% of ωB97M-V's).", "of_which_eV": {"zero-point": -0.13, "spin–orbit": 0.02}, "dissociation_energy_of_Ni(acac)2⁺_into_these_in_ωB97M-V_eV": 4.17}, {"dissociative attachment": "e⁻ + Ni(acac)2 → Ni(acac)⁻ + acac", "eV": {"ωB97M-V": 3.51, "PBE0-D3(BJ)": 3.38, "r²SCAN-D4": 3.6, "B2GP-PLYP-D3(BJ)": 2.98}, "agreement": "They agree on its sign, and span 0.62 eV (18% of ωB97M-V's).", "of_which_eV": {"zero-point": -0.19, "spin–orbit": 0.02}, "dissociation_energy_of_Ni(acac)2⁻_into_these_in_ωB97M-V_eV": 4.46}, {"dissociative attachment": "e⁻ + Ni(acac)2 → Ni(acac) + acac⁻", "eV": {"ωB97M-V": 1.03, "PBE0-D3(BJ)": 1.05, "r²SCAN-D4": 1.4, "B2GP-PLYP-D3(BJ)": 0.44}, "agreement": "They agree on its sign, and span 0.96 eV (93% of ωB97M-V's).", "of_which_eV": {"zero-point": -0.15, "spin–orbit": 0.02}, "dissociation_energy_of_Ni(acac)2⁻_into_these_in_ωB97M-V_eV": 1.97}, {"ion pair": "e⁻ + Ni(acac)2 → Ni(acac)⁺ + acac⁻ + e⁻", "eV": {"ωB97M-V": 8.27, "PBE0-D3(BJ)": 8.19, "r²SCAN-D4": 8.5, "B2GP-PLYP-D3(BJ)": 8.15}, "agreement": "They agree on its sign, and span 0.35 eV (4% of ωB97M-V's).", "of_which_eV": {"zero-point": -0.14, "spin–orbit": 0.01}}]}], "notes": ["In ωB97M-V the lowest dissociative ionisation here is e⁻ + Ni(acac)2 → Ni(acac)⁺ + acac + 2 e⁻, at 10.98 eV. It's the lowest in the other methods too.", "In ωB97M-V the lowest dissociative attachment here is e⁻ + Ni(acac)2 → Ni(acac) + acac⁻, at 1.03 eV. It's the lowest in the other methods too."]}, "structures": [{"species": "Ni(acac)2", "spin": "singlet", "⟨S²⟩_in_ωB97M-V": 0.26, "spins_relaxed": ["singlet", "triplet"], "electronic_energies_of_other_low_spins_over_this_one_eV": {"triplet": {"ωB97M-V": 0.03, "PBE0-D3(BJ)": 0.01, "r²SCAN-D4": 0.21, "B2GP-PLYP-D3(BJ)": -0.16}}, "in_ωB97X-D3(BJ)": {"parts": [{"part": "Ni", "count": 1, "Hirshfeld_charge_e": 0.29, "Hirshfeld_spin": 0.0}, {"part": "acac", "count": 2, "distances_Å": {"Ni–O": [1.872, 1.872]}, "Hirshfeld_charge_e": -0.15, "Hirshfeld_spin": 0.0}], "angles_degrees": {"O–Ni–O": [86, 94, 180]}, "zero_point_energy_eV": 6.227, "atoms_Å": "Ni 0.000 0.000 0.000; C -1.952 -2.487 2.718; C -1.681 -1.765 1.420; O -0.640 -1.035 1.422; C -2.551 -1.928 0.331; C -2.346 -1.284 -0.899; C -3.313 -1.502 -2.038; O -1.381 -0.499 -1.161; H -2.861 -3.100 2.675; H -2.045 -1.746 3.527; H -1.088 -3.125 2.959; H -3.416 -2.581 0.443; H -3.732 -0.532 -2.344; H -4.129 -2.186 -1.769; H -2.763 -1.907 -2.901; C 1.948 2.493 -2.716; C 1.680 1.768 -1.419; O 0.640 1.036 -1.422; C 2.548 1.932 -0.329; C 2.345 1.285 0.900; C 3.313 1.502 2.037; O 1.380 0.499 1.162; H 2.857 3.106 -2.673; H 2.039 1.754 -3.527; H 1.083 3.132 -2.952; H 3.411 2.588 -0.441; H 2.764 1.904 2.903; H 3.732 0.530 2.340; H 4.129 2.186 1.769"}}, {"species": "Ni(acac)2⁺", "spin": "doublet", "⟨S²⟩_in_ωB97M-V": 1.0, "spins_relaxed": ["doublet", "quartet", "sextet"], "electronic_energies_of_other_low_spins_over_this_one_eV": {"quartet": {"ωB97M-V": 0.06, "PBE0-D3(BJ)": 0.16, "r²SCAN-D4": 0.61, "B2GP-PLYP-D3(BJ)": -0.14}}, "starts_relaxed": {"by the learned potential": 60, "by DFT": 6}, "in_ωB97X-D3(BJ)": {"parts": [{"part": "Ni", "count": 1, "Hirshfeld_charge_e": 0.34, "Hirshfeld_spin": 0.05}, {"part": "acac", "count": 1, "distances_Å": {"Ni–O": [1.812, 1.813]}, "Hirshfeld_charge_e": 0.06, "Hirshfeld_spin": 0.01}, {"part": "acac", "count": 1, "distances_Å": {"Ni–O": [1.925, 1.926]}, "Hirshfeld_charge_e": 0.6, "Hirshfeld_spin": 0.94}], "angles_degrees": {"O–Ni–O": [86, 87, 91, 97, 177]}, "zero_point_energy_eV": 6.177, "atoms_Å": "Ni 0.000 0.000 0.000; C -1.865 -2.476 2.696; C -1.629 -1.750 1.403; O -0.578 -1.011 1.389; C -2.507 -1.891 0.324; C -2.318 -1.228 -0.894; C -3.283 -1.404 -2.031; O -1.337 -0.437 -1.143; H -2.770 -3.094 2.663; H -1.950 -1.741 3.511; H -0.993 -3.110 2.917; H -3.372 -2.542 0.435; H -3.696 -0.421 -2.305; H -4.101 -2.088 -1.775; H -2.740 -1.788 -2.907; C 1.997 2.604 -2.716; C 1.692 1.837 -1.468; O 0.689 1.109 -1.416; C 2.598 1.973 -0.329; C 2.417 1.285 0.947; C 3.420 1.520 2.033; O 1.457 0.525 1.143; H 2.025 3.683 -2.493; H 2.994 2.322 -3.093; H 1.237 2.399 -3.480; H 3.465 2.631 -0.439; H 3.431 2.589 2.301; H 3.169 0.918 2.915; H 4.430 1.263 1.674"}}, {"species": "Ni(acac)2⁻", "spin": "doublet", "⟨S²⟩_in_ωB97M-V": 0.77, "spins_relaxed": ["doublet", "quartet"], "starts_relaxed": {"by the learned potential": 24, "by DFT": 3}, "in_ωB97X-D3(BJ)": {"parts": [{"part": "Ni", "count": 1, "Hirshfeld_charge_e": 0.06, "Hirshfeld_spin": 0.93}, {"part": "acac", "count": 2, "distances_Å": {"Ni–O": [2.036, 2.036]}, "Hirshfeld_charge_e": -0.53, "Hirshfeld_spin": 0.04}], "angles_degrees": {"O–Ni–O": [90, 180]}, "zero_point_energy_eV": 6.104, "atoms_Å": "Ni 0.000 0.000 0.000; C -2.123 -2.621 2.729; C -1.782 -1.858 1.452; O -0.748 -1.149 1.505; C -2.643 -2.009 0.337; C -2.456 -1.367 -0.912; C -3.476 -1.636 -2.015; O -1.524 -0.585 -1.216; H -3.036 -3.228 2.636; H -2.246 -1.901 3.554; H -1.276 -3.276 2.990; H -3.509 -2.665 0.448; H -3.924 -0.679 -2.328; H -4.275 -2.326 -1.703; H -2.954 -2.055 -2.890; C 2.127 2.620 -2.731; C 1.785 1.857 -1.454; O 0.751 1.149 -1.507; C 2.645 2.010 -0.338; C 2.457 1.369 0.912; C 3.476 1.641 2.016; O 1.525 0.587 1.216; H 3.040 3.228 -2.637; H 2.253 1.899 -3.555; H 1.280 3.273 -2.995; H 3.511 2.666 -0.449; H 2.952 2.061 2.889; H 3.923 0.685 2.331; H 4.274 2.331 1.704"}}], "notes_on_the_results": {"doubts": ["ωB97M-V lies 0.31 eV outside the other functionals' range for the vertical ionisation energy, so the main value is unsure. In smaller compounds of transition metals where it did so, CCSD(T) usually lay towards the others.", "The double hybrid lies 0.64 eV outside the other functionals' range for the adiabatic electron affinity (and over 0.6 eV for the vertical electron affinity). Either side may be wrong, as where one determinant describes a species badly.", "The methods disagree on the spin of Ni(acac)2: the triplet is lower in B2GP-PLYP-D3(BJ), by up to 0.16 eV. The relaxed Ni(acac)2 is taken as the singlet in every method.", "In ωB97M-V, Ni(acac)2 is a mixture of spins (⟨S²⟩ is 0.26, against 0.00 for a pure singlet), and no energy is corrected for that.", "The methods disagree on the spin of Ni(acac)2⁺: the quartet is lower in B2GP-PLYP-D3(BJ), by up to 0.14 eV. The relaxed Ni(acac)2⁺ is taken as the doublet in every method.", "In ωB97M-V, Ni(acac)2⁺ is a mixture of spins (⟨S²⟩ is 1.00, against 0.75 for a pure doublet), and no energy is corrected for that.", "In the reference determinant of B2GP-PLYP-D3(BJ), Ni(acac)2⁺ at the neutral's structure is a mixture of spins (⟨S²⟩ is 1.16, against 0.75 for a pure doublet), which makes B2GP-PLYP-D3(BJ) less sure.", "In B2GP-PLYP-D3(BJ), Ni(acac)2⁺ at the neutral's structure slid away from the electronic state that it started in.", "In r²SCAN-D4 and B2GP-PLYP-D3(BJ) the adiabatic ionisation energy is above the vertical one, by up to 0.25 eV in electronic energy, which a method's own lowest structures and states couldn't give. These are single points on ωB97X-D3(BJ)'s, so at least one of the two values is poor there."]}, "run_times": ["ωB97X-D3(BJ) relaxations of a neutral species, with its vibrations, and its single points in four functionals and with spin–orbit coupling, and its ions at that structure, its Hartree–Fock orbitals and its dipole in small fields, in PySCF (29 atoms): 7,453 s on 16 vCPUs (AMD EPYC).", "search over the ions' shapes, conformers and spins, with the learned potential OrbMol-v2, 3 runs (14 to 29 atoms): 111 to 278 s each on 4 vCPUs (AMD EPYC).", "ωB97X-D3(BJ) relaxations of a cation, with its vibrations, and its single points in four functionals and with spin–orbit coupling, in PySCF (29 atoms): 7,946 s on 16 vCPUs (AMD EPYC).", "ωB97X-D3(BJ) relaxations of an anion, with its vibrations, and its single points in four functionals and with spin–orbit coupling, in PySCF (29 atoms): 6,565 s on 16 vCPUs (AMD EPYC).", "ωB97X-D3(BJ) relaxations of a neutral species, with its vibrations, and its single points in four functionals and with spin–orbit coupling, and its ions at that structure, its Hartree–Fock orbitals and its dipole in small fields, in PySCF, 2 runs (14 to 15 atoms): 653 to 1,727 s each on 8 vCPUs (AMD EPYC).", "ωB97X-D3(BJ) relaxations of a cation, with its vibrations, and its single points in four functionals and with spin–orbit coupling, in PySCF, 2 runs (14 to 15 atoms): 431 to 1,727 s each on 8 vCPUs (AMD EPYC).", "ωB97X-D3(BJ) relaxations of an anion, with its vibrations, and its single points in four functionals and with spin–orbit coupling, in PySCF, 2 runs (14 to 15 atoms): 517 to 1,838 s each on 8 vCPUs (Intel Xeon).", "a repeat of two charges' ωB97M-V single points, for the orbital between them, in PySCF, 2 runs (29 atoms): 930 to 1,079 s each on 16 vCPUs (Intel Xeon)."]}